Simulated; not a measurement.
{"material": "amorphous SiO₂/largely crystalline HfO₂ with an oxide layer of 75% P and 25% Pa", "family": "dipole layers between amorphous silica and largely crystalline hafnia", "design": {"dopant": "P", "codopant": "Pa", "share": 25}, "added_cations_1e14_per_cm2": {"P": 5.44, "Pa": 1.81}, "method": "Learned potentials made this structure. NEP89 quenched the two films, and PET-MAD relaxed them, and then, with every mass set to 25 u, melted the middle of the stack at 5000 K, held it at 3200 K for 4.5 ps, cooled it to 1400 K in 9 ps and then to 100 K, and relaxed it. r²SCAN at 500 eV (PAW, Γ point, dipole correction) then relaxed it for up to 12 steps, towards 0.12 eV/Å. Atoms tagged 0 stayed where the potentials put them, and those tagged 2 moved as one body. The undoped stacks' and crystalline oxides' values were calculated beforehand in the DFT code, with the same PAW files. A threshold shift is the vacuum step of a blank, which is the same stack with a layer of HfO₂, less this stack's. In trials with P alone, no chain of bonds joined the silica to the hafnia in 3 of 16 cells. The shift of such a cell is that of two separate faces with the oxide between them, and not of a bonded gate stack.", "check_against_measurements": "This method missed its check: for six elements, differences between mean shifts were 0.32 V off, where 0.25 was allowed and predicting no change gives 0.44. That supports a large change's direction, and not its size. The other quantities are unchecked. No measured shift was compared for P. No measured shift was compared for Pa.", "limits": "There is no silicon channel, gate metal or fixed charge, and the layer was put at the interface by hand. The potentials have no explicit long-range electrostatics. PET-MAD's energies favour large dipoles more than r²SCAN's do, so it probably exaggerates differences between layers. The slab's free faces can set its gap. The melt's height is fixed by an assumed volume for each oxide, which the added thickness mostly repeats.", "note": "This is one small glass. Its step scatters from glass to glass by 0.6 to 1.2 V, depending on the layer, so only the mean of many is a prediction. A state's shares are as the DFT code divides it among the atoms, and another division would give other shares.", "zero_of_the_shifts": "The blank only adds HfO₂ to HfO₂, which should shift nothing, yet its vacuum step lies 0.26 ± 0.05 V from that of the stack with no layer, for an unknown cause. So the zero of these shifts is unsure by about that much, and those from the blank were mostly more negative than the measured ones.", "threshold_shift_of_all_cells_V": {"mean": -0.594, "standard_error": 0.094, "cells": 126, "mean_from_the_stack_with_no_layer": -0.326}, "r2SCAN": {"vacuum_step_hafnia_less_silica_eV": -0.307, "slab_gap_eV": 2.455, "highest_filled_state_shares": {"O": 0.95, "Si": 0.0, "Hf": 0.05, "Pa": 0.0, "P": 0.0}, "lowest_empty_state_shares": {"O": 0.08, "Si": 0.0, "Hf": 0.0, "Pa": 0.92, "P": 0.0}, "threshold_shift_V": -0.969, "largest_force_left_eV_per_angstrom": 0.119, "dopants": {"P": {"effective_coordination_number": 3.96, "oxygen_bond_angstrom": 1.535, "share_of_its_oxygens_on_Si": 0.21, "share_of_its_oxygens_on_Hf": 0.58}, "Pa": {"effective_coordination_number": 4.99, "oxygen_bond_angstrom": 2.15, "share_of_its_oxygens_on_Si": 0.09, "share_of_its_oxygens_on_Hf": 0.45}}, "Si_O_Si_bridges": 43, "oxygens_on_one_Si": 10, "O_O_bonds": 0}, "structure_from_the_learned_potentials": {"cell_angstrom": [10.5, 10.5, 30.0], "elements": "O O O O O O Si O Si Si Si O O O O O Si Si Si O O O O O O Si Si Si O O O Si O O O O Si O O O O Si O O O O Si Si O O Si Si O O Si O O O O O Si Si Si Si O O O Si O O O Si O O Hf O O Hf Hf Hf O O O Hf O O O O Hf O O O Hf O O Hf O O O O Hf O Hf O O Hf O O O O O O Hf Hf Hf O Hf Hf O O O Hf Hf O Hf O O O Hf O Hf O O O O O O O O Hf Hf O O Hf O O Pa O O P P P O O O O O P O O O O O O P P Pa O O O O O", "tags": "0100011001001011101011011001110111101000011011110111000011000001101010102222111211211221221221212221112212222111221111111222111212112121212222111111111111111111111111111111", "positions_angstrom": [[2.609, 7.785, 8.161], [7.362, 5.157, 13.98], [5.663, 5.964, 8.378], [4.306, 8.141, 6.213], [8.296, 1.01, 6.05], [6.854, 6.547, 11.84], [7.435, 3.675, 13.292], [8.242, 5.737, 7.373], [5.286, 4.387, 8.312], [9.44, 3.769, 10.906], [10.488, 8.053, 6.327], [6.395, 3.799, 7.303], [3.225, 4.131, 11.838], [2.153, 3.563, 5.593], [5.148, 3.827, 9.882], [1.659, 9.853, 9.167], [1.676, 4.544, 12.252], [8.825, 5.439, 5.887], [1.296, 8.292, 8.95], [3.838, 4.085, 7.65], [3.831, 1.011, 9.441], [1.532, 6.171, 12.415], [0.274, 1.742, 5.883], [6.031, 3.797, 12.4], [7.71, 9.495, 16.081], [6.728, 1.001, 6.38], [0.624, 3.317, 6.127], [7.646, 7.924, 15.652], [7.786, 7.208, 9.554], [2.271, 0.142, 11.607], [6.477, 1.127, 8.008], [5.344, 0.479, 9.016], [1.12, 3.931, 13.68], [6.146, 0.306, 10.41], [7.733, 2.542, 14.392], [6.797, 8.0, 7.397], [0.083, 2.177, 8.686], [1.538, 8.068, 5.809], [9.853, 0.628, 8.077], [2.889, 5.972, 6.138], [6.051, 10.086, 5.956], [0.472, 7.283, 11.881], [2.996, 0.697, 14.006], [4.785, 4.361, 5.233], [4.597, 1.917, 11.773], [0.518, 4.121, 11.187], [4.731, 3.502, 11.449], [2.351, 0.561, 9.964], [9.567, 6.902, 5.589], [9.454, 2.653, 9.731], [5.534, 0.602, 11.869], [8.134, 6.389, 10.882], [9.976, 4.324, 5.557], [4.895, 9.647, 8.278], [7.15, 6.618, 8.19], [6.222, 2.207, 5.396], [9.457, 6.792, 11.7], [1.038, 7.766, 10.458], [7.487, 4.775, 5.124], [0.604, 3.731, 7.682], [3.409, 4.463, 6.116], [5.507, 8.925, 6.959], [6.265, 3.812, 5.682], [6.43, 6.384, 13.4], [6.812, 7.707, 14.263], [0.049, 7.833, 7.979], [8.692, 3.394, 12.276], [2.859, 7.511, 6.578], [8.488, 4.923, 10.294], [9.984, 9.557, 5.978], [6.664, 0.504, 12.974], [9.77, 0.587, 6.47], [8.885, 3.672, 22.862], [1.892, 8.923, 22.869], [7.135, 10.336, 23.347], [3.635, 1.277, 24.876], [8.741, 9.487, 19.104], [2.104, 3.432, 20.676], [1.777, 10.396, 20.536], [5.387, 2.424, 24.45], [6.382, 3.633, 16.584], [6.039, 4.262, 19.022], [3.64, 8.968, 24.827], [8.666, 8.459, 20.846], [4.477, 5.69, 16.16], [1.888, 6.201, 23.059], [7.138, 6.527, 24.871], [2.107, 6.57, 19.714], [7.137, 5.086, 23.346], [1.888, 3.673, 22.865], [0.645, 9.337, 15.328], [5.39, 3.67, 22.863], [3.636, 10.336, 23.351], [6.893, 7.684, 20.636], [8.887, 8.921, 22.865], [0.228, 2.666, 18.123], [0.138, 6.527, 24.874], [5.385, 0.949, 23.062], [7.137, 1.278, 24.872], [1.522, 4.113, 18.853], [8.789, 3.888, 20.676], [4.341, 2.393, 17.372], [8.886, 2.424, 24.447], [3.638, 3.719, 24.821], [9.404, 4.457, 18.757], [1.889, 7.672, 24.451], [1.887, 0.951, 23.061], [0.136, 1.279, 24.874], [3.639, 6.525, 24.872], [7.217, 2.355, 20.72], [9.496, 2.157, 19.812], [6.631, 1.559, 18.098], [0.137, 10.338, 23.35], [3.637, 5.086, 23.346], [0.274, 5.944, 19.062], [10.432, 7.421, 17.703], [5.595, 3.498, 20.736], [3.07, 1.478, 16.033], [9.776, 6.949, 20.384], [10.498, 10.038, 21.282], [3.685, 10.171, 21.208], [5.388, 7.673, 24.447], [1.887, 2.424, 24.449], [0.136, 8.969, 24.825], [7.476, 0.618, 14.71], [3.658, 5.047, 20.963], [7.15, 4.884, 21.3], [8.887, 0.948, 23.059], [5.932, 5.462, 17.499], [5.385, 8.921, 22.863], [5.375, 8.959, 20.692], [7.104, 10.229, 21.026], [5.388, 6.198, 23.057], [4.023, 7.476, 20.965], [7.134, 8.97, 24.822], [0.348, 3.825, 16.175], [7.137, 3.72, 24.824], [9.432, 0.967, 17.624], [0.134, 3.72, 24.821], [0.137, 5.088, 23.347], [8.888, 7.673, 24.45], [8.888, 6.2, 23.06], [1.43, 1.731, 19.856], [7.996, 0.925, 19.434], [1.385, 9.55, 18.845], [0.239, 8.442, 13.02], [3.526, 7.072, 15.063], [1.754, 5.727, 15.268], [5.813, 1.291, 15.769], [3.066, 10.134, 12.913], [3.571, 6.362, 20.047], [1.456, 4.216, 15.217], [2.73, 3.399, 15.412], [9.198, 10.153, 13.971], [1.4, 1.817, 9.566], [3.578, 10.316, 16.994], [4.815, 8.969, 18.657], [10.066, 8.949, 14.325], [0.202, 4.545, 21.175], [4.447, 6.225, 18.821], [9.239, 7.79, 14.984], [2.739, 8.763, 13.459], [4.815, 6.295, 13.512], [5.014, 8.483, 16.122], [4.098, 8.927, 17.3], [5.819, 2.269, 16.991], [10.301, 9.459, 17.511], [3.853, 2.542, 20.74], [2.905, 7.947, 17.091], [4.494, 9.927, 12.315], [1.421, 1.468, 16.998], [7.295, 6.813, 16.767]]}, "structure_after_r2SCAN": {"cell_angstrom": [10.5, 10.5, 30.0], "elements": "O O O O O O Si O Si Si Si O O O O O Si Si Si O O O O O O Si Si Si O O O Si O O O O Si O O O O Si O O O O Si Si O O Si Si O O Si O O O O O Si Si Si Si O O O Si O O O Si O O Hf O O Hf Hf Hf O O O Hf O O O O Hf O O O Hf O O Hf O O O O Hf O Hf O O Hf O O O O O O Hf Hf Hf O Hf Hf O O O Hf Hf O Hf O O O Hf O Hf O O O O O O O O Hf Hf O O Hf O O Pa O O P P P O O O O O P O O O O O O P P Pa O O O O O", "tags": "0100011001001011101011011001110111101000011011110111000011000001101010102222111211211221221221212221112212222111221111111222111212112121212222111111111111111111111111111111", "positions_angstrom": [[2.609, 7.785, 8.161], [7.448, 5.309, 13.914], [5.663, 5.964, 8.378], [4.306, 8.141, 6.213], [8.296, 1.01, 6.05], [6.977, 6.576, 11.712], [7.551, 3.832, 13.23], [8.242, 5.737, 7.373], [5.286, 4.387, 8.312], [9.546, 3.876, 10.803], [10.488, 8.053, 6.327], [6.395, 3.799, 7.303], [3.328, 4.23, 11.744], [2.153, 3.563, 5.593], [5.232, 3.826, 9.854], [1.698, 9.933, 9.008], [1.776, 4.661, 12.078], [8.825, 5.439, 5.887], [1.309, 8.37, 8.885], [3.838, 4.085, 7.65], [3.873, 1.067, 9.385], [1.65, 6.28, 12.266], [0.274, 1.742, 5.883], [6.124, 3.87, 12.367], [7.956, 9.661, 15.912], [6.728, 1.001, 6.38], [0.624, 3.317, 6.127], [7.894, 8.102, 15.436], [7.856, 7.292, 9.477], [2.33, 0.165, 11.489], [6.477, 1.127, 8.008], [5.364, 0.479, 9.008], [1.179, 4.058, 13.483], [6.202, 0.33, 10.373], [7.931, 2.695, 14.298], [6.797, 8.0, 7.397], [0.091, 2.188, 8.667], [1.538, 8.068, 5.809], [9.853, 0.628, 8.077], [2.889, 5.972, 6.138], [6.051, 10.086, 5.956], [0.568, 7.385, 11.788], [3.067, 0.822, 13.835], [4.785, 4.361, 5.233], [4.672, 1.985, 11.735], [0.637, 4.232, 11.0], [4.827, 3.565, 11.425], [2.388, 0.605, 9.865], [9.567, 6.902, 5.589], [9.483, 2.67, 9.725], [5.62, 0.679, 11.828], [8.267, 6.461, 10.776], [9.976, 4.324, 5.557], [4.895, 9.647, 8.278], [7.15, 6.618, 8.19], [6.222, 2.207, 5.396], [9.564, 6.867, 11.629], [1.113, 7.886, 10.384], [7.487, 4.775, 5.124], [0.604, 3.731, 7.682], [3.409, 4.463, 6.116], [5.507, 8.925, 6.959], [6.265, 3.812, 5.682], [6.583, 6.549, 13.279], [7.04, 7.894, 14.055], [0.049, 7.833, 7.979], [8.801, 3.618, 12.194], [2.859, 7.511, 6.578], [8.647, 5.031, 10.125], [9.984, 9.557, 5.978], [6.75, 0.627, 12.921], [9.77, 0.587, 6.47], [9.132, 4.113, 22.517], [2.14, 9.364, 22.524], [7.383, 10.778, 23.003], [3.883, 1.718, 24.532], [9.013, 9.866, 18.81], [2.334, 3.821, 20.346], [2.036, 10.77, 20.251], [5.634, 2.865, 24.105], [6.467, 3.83, 16.267], [6.333, 4.494, 18.701], [3.888, 9.409, 24.483], [8.914, 8.833, 20.539], [4.63, 5.868, 15.916], [2.136, 6.642, 22.715], [7.386, 6.969, 24.527], [2.379, 6.914, 19.333], [7.384, 5.528, 23.001], [2.135, 4.114, 22.52], [0.74, 9.662, 15.063], [5.638, 4.111, 22.518], [3.884, 10.777, 23.006], [7.147, 8.06, 20.34], [9.134, 9.362, 22.521], [0.426, 2.992, 17.864], [0.386, 6.968, 24.529], [5.633, 1.391, 22.717], [7.385, 1.719, 24.527], [1.737, 4.461, 18.506], [9.02, 4.274, 20.356], [4.456, 2.613, 17.153], [9.134, 2.866, 24.102], [3.886, 4.16, 24.477], [9.64, 4.841, 18.438], [2.137, 8.113, 24.107], [2.135, 1.392, 22.716], [0.384, 1.72, 24.53], [3.887, 6.967, 24.528], [7.459, 2.707, 20.436], [9.72, 2.536, 19.514], [6.767, 1.807, 17.832], [0.385, 10.779, 23.005], [3.885, 5.528, 23.001], [0.506, 6.324, 18.749], [10.652, 7.833, 17.405], [5.837, 3.828, 20.451], [3.205, 1.685, 15.808], [10.049, 7.342, 20.087], [10.73, 10.467, 20.947], [3.966, 10.579, 20.862], [5.636, 8.114, 24.103], [2.135, 2.865, 24.105], [0.384, 9.41, 24.48], [7.641, 0.789, 14.607], [3.888, 5.435, 20.658], [7.382, 5.272, 20.948], [9.135, 1.389, 22.715], [6.142, 5.674, 17.214], [5.633, 9.362, 22.518], [5.632, 9.338, 20.378], [7.351, 10.608, 20.705], [5.636, 6.64, 22.712], [4.261, 7.864, 20.608], [7.382, 9.411, 24.477], [0.48, 4.002, 15.926], [7.385, 4.162, 24.479], [9.551, 1.333, 17.322], [0.382, 4.161, 24.476], [0.385, 5.529, 23.002], [9.136, 8.114, 24.106], [9.136, 6.641, 22.715], [1.661, 2.102, 19.55], [8.218, 1.292, 19.138], [1.659, 9.888, 18.584], [0.381, 8.636, 12.805], [3.662, 7.24, 14.879], [1.896, 5.89, 15.039], [5.892, 1.474, 15.54], [3.144, 10.224, 12.792], [3.828, 6.72, 19.721], [1.589, 4.386, 14.979], [2.874, 3.586, 15.144], [9.274, 10.317, 13.673], [1.435, 1.861, 9.508], [3.75, 10.513, 16.691], [5.116, 9.266, 18.319], [10.191, 9.176, 14.084], [0.449, 4.956, 20.813], [4.748, 6.532, 18.531], [9.448, 7.97, 14.741], [2.819, 8.86, 13.356], [4.967, 6.526, 13.352], [5.201, 8.703, 15.796], [4.347, 9.163, 17.011], [5.925, 2.486, 16.736], [10.562, 9.874, 17.275], [4.077, 2.928, 20.424], [3.173, 8.148, 16.873], [4.577, 9.994, 12.23], [1.552, 1.628, 16.754], [7.536, 6.994, 16.536]]}, "run_times": ["melt and quench of 2 cells with the learned potential PET-MAD, 64 runs (172 atoms): 2,131 to 17,304 s each on 4 vCPUs (AMD EPYC, Intel Xeon).", "r²SCAN relaxation, 128 runs (172 atoms): 285 to 2,963 s each on 16 vCPUs (AMD EPYC, Intel Xeon).", "HSE06 single point, 4 runs (172 atoms): 396 to 627 s each on 16 vCPUs (AMD EPYC)."]}